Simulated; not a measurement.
{"formula": "Rb3Bi3USe8", "space_group": "R-3m", "property": "effective masses", "method": {"name": "r²SCAN+rVV10 without spin–orbit coupling or phonons, as the bare bands' conductivity masses, averaged over each edge's carriers at 300 K", "program": "The DFT code and BoltzTraP2 26.3.1"}, "notes": ["A carrier's mass is the harmonic mean over directions.", "The distance to the next band is the least at one k-point, among the states within 0.1 eV of the edge.", "The masses are averaged over magnetic domains.", "The moments are held in their order, which a real crystal may have lost at 300 K. Another order, even of nearly the same energy, can halve or double a heavy mass.", "Values are capped at 50 mₑ. A heavier mass is only rough, and the interpolation's noise can make it far too light.", "In reality an actinide's 5f bands are much changed by spin–orbit coupling and by correlation, which are left out, so the figures for any edge that is made of them are only a rough guide.", "The remaining notes are on the crystal's structure and ground state.", "A partly filled 5f shell has several states in r²SCAN, and a calculation can end in one that is up to 0.1 eV per atom above the lowest, with another gap and another ranking of the magnetic orders.", "The ground state's moments on uranium are the spins alone, without the orbital moments that spin–orbit coupling brings. The real moments on uranium, and their order, may be quite different, or they may vanish.", "r²SCAN puts the filled 5f levels of uranium too high and the empty ones too low, so the real gap may be much wider than r²SCAN's.", "The ground state's band edges weren't searched for again with spin–orbit coupling, so its gap with that may be too wide. The ground state's two gaps alone don't show whether spin–orbit coupling has inverted the bands.", "With spin–orbit coupling a gap in r²SCAN+rVV10 is usually too narrow, unless the bands are inverted, so it needn't be nearer the real one than the gap without.", "r²SCAN+rVV10 can choose the wrong magnetic order, or give one to a crystal that really has none."], "caution": "Some of these results are doubtful; see the notes after them.", "values": {"electron_mass_mₑ": 9.3, "electron_masses_by_direction_mₑ": {"in the ab plane": 7.4, "along c": 19}, "electron_density_of_states_mass_mₑ": 5.2, "effective_density_of_conduction_states_at_300_K_per_cm3": 3e+20, "distance_to_the_next_conduction_band_of_its_spin_eV": 0.0, "hole_mass_mₑ": 14, "hole_masses_by_direction_mₑ": {"in the ab plane": 10, "along c": "over 50"}, "hole_density_of_states_mass_mₑ": 8.2, "effective_density_of_valence_states_at_300_K_per_cm3": 5.9e+20, "distance_to_the_next_valence_band_of_its_spin_eV": 0.0}, "structure": {"cell": {"a": 8.468, "c": 24.206}, "sites": [["Rb", "9d", 0.5, 0, 0.5], ["Bi", "9e", 0.5, 0, 0], ["U", "3a", 0, 0, 0], ["Se", "6c", 0, 0, 0.265], ["Se", "18h", 0.1621, 0.8379, 0.0659]], "relaxed_in": "r²SCAN+rVV10", "starting_structure": "a calculated one from the Alexandria database"}, "ground_state": {"method": "r²SCAN+rVV10", "program": "dft", "energy_above_hull_meV_per_atom": 4, "magnetic_order": "antiferromagnetic"}, "notes_on_the_results": {"notes": ["Spin–orbit coupling, which is left out, takes much of r²SCAN+rVV10's gap, so the real masses may be far from these, and even several times lighter.", "Holes: 9.99 mₑ in the ab plane and 150 along c, with a harmonic mean of 14.5. Their density-of-states mass, with all bands and valleys, is 8.22 mₑ. At the edge's own wavevector, the next band of its spin lies 0.05 eV lower. Among the states within 0.1 eV of the edge, that vertical distance falls to zero.", "The gap of these bands, 1.00 eV, is well under HSE06's, 1.93, so their edges may be other states than the real ones, or have other shapes.", "The magnetic cell is twice as large as the crystal's primitive cell. That folds the bands, so the next band can be the same one, brought from another wavevector.", "The remaining notes are on the crystal's structure and ground state.", "In its magnetic order, a distortion strains the crystal by up to 0.3%, which is averaged out in the structure that is given."], "on_the_method": {"known_error": "We have no test on magnets or on bands as narrow as its electrons' and holes', whose masses depend strongly on the functional, and whose real carriers often hop as small polarons."}}, "run_times": {"this_property": ["r²SCAN+rVV10 single point with band energies, 5 runs (30 atoms, 48 k-points, spin-polarised): from 2.2 min (bands at 22 k-points) to 7.4 min (bands at 320 k-points) on 16 vCPUs (Intel Xeon), summing to 25 min.", "BoltzTraP2, band interpolation and Boltzmann transport (30 atoms, 12 bands, 255 irreducible k-points): 3 s on 4 vCPUs (Intel Xeon).", "Together these used 6.6 vCPU-hours."]}}